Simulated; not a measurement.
{"formula": "Cu4O(AsO4)2", "space_group": "P-1", "property": "magnetic ground state among collinear orders", "method": {"name": "r²SCAN+U (U = 3 eV on Cu)", "program": "dft", "known_error": "It can choose the wrong order, or give one to a crystal that really has none, and on three antiferromagnets of divalent Cu in our tests, r²SCAN with a U made the strongest coupling 1.3 to 1.9 times the measured one. Its competing phases and elements may have used one too. Put on one zero, their energies agreed within 0.13 meV per atom in nine of ten, but about one magnetic run in fifty ended in another state."}, "notes": ["The moments are spins alone, and a site's is that within a sphere whose radius is about 0.4 of its atom's shortest bond.", "A label such as Cu1 counts that element's sites, in the structure's order.", "In our tests on ten oxides and oxychlorides of divalent Cu, the gap in r²SCAN with a U missed measured ones by 0.4 eV on average, and was from 1.0 too narrow to 0.4 too wide."], "caution": "Some of these results are doubtful; see the notes after them.", "values": {"magnetic_order": "antiferromagnetic", "kind_of_order_is_decided_in_this_method": true, "net_moment_μB_per_formula_unit": 0.0, "site_moments_μB": {"Cu1": [0.71, -0.71], "Cu2": [0.73, -0.73], "Cu3": [0.7, -0.7], "Cu4": [0.71, -0.71], "O1": [0.07, -0.07], "O2": [0.07, -0.07], "O3": [0.03, -0.03], "O4": [0.2, -0.2], "O5": [0.05, -0.05], "O7": [0.07, -0.07], "O9": [0.05, -0.05]}, "list_of_orders": [{"order": "the ground state's order (spins opposed in none of the Cu1–Cu3 pairs at 2.91 Å, none of the Cu2–Cu2 pairs at 2.93 Å, all of the Cu2–Cu4 pairs at 2.94 Å, all of the Cu3–Cu3 pairs at 3.30 Å, all of the Cu2–Cu3 pairs at 3.63 Å and none of the Cu1–Cu4 pairs at 4.05 Å)", "energy_meV_per_magnetic_atom": -11.8}, {"order": "spins opposed in none of the Cu1–Cu3 pairs at 2.91 Å, none of the Cu2–Cu2 pairs at 2.93 Å, all of the Cu2–Cu4 pairs at 2.94 Å, none of the Cu3–Cu3 pairs at 3.30 Å, all of the Cu2–Cu3 pairs at 3.63 Å and none of the Cu1–Cu4 pairs at 4.05 Å", "energy_meV_per_magnetic_atom": -11.7}, {"order": "spins opposed in none of the Cu1–Cu3 pairs at 2.91 Å, all of the Cu2–Cu2 pairs at 2.93 Å, all of the Cu2–Cu4 pairs at 2.94 Å, all of the Cu3–Cu3 pairs at 3.30 Å, all of the Cu2–Cu3 pairs at 3.63 Å and none of the Cu1–Cu4 pairs at 4.05 Å", "energy_meV_per_magnetic_atom": -11.7}, {"order": "parallel spins", "energy_meV_per_magnetic_atom": 0}]}, "structure": {"cell": {"a": 6.397, "b": 7.685, "c": 8.272, "alpha": 98.87, "beta": 112.4, "gamma": 98.2}, "sites": [["Cu", "2i", 0.0866, 0.3644, 0.2339], ["Cu", "2i", 0.1425, 0.878, 0.5843], ["Cu", "2i", 0.349, 0.8369, 0.0529], ["Cu", "2i", 0.3904, 0.6176, 0.7617], ["As", "2i", 0.1259, 0.2348, 0.8497], ["As", "2i", 0.5012, 0.7128, 0.4149], ["O", "2i", 0.0075, 0.9288, 0.3441], ["O", "2i", 0.0342, 0.7703, 0.0283], ["O", "2i", 0.1621, 0.4414, 0.8094], ["O", "2i", 0.2013, 0.7791, 0.7926], ["O", "2i", 0.2279, 0.3062, 0.4688], ["O", "2i", 0.3412, 0.7192, 0.5372], ["O", "2i", 0.3743, 0.1856, 0.9874], ["O", "2i", 0.3736, 0.5133, 0.2501], ["O", "2i", 0.498, 0.1152, 0.6884]], "relaxed_in": "r²SCAN+U (U = 3 eV on Cu)", "starting_structure": "a measured one from the Crystallography Open Database"}, "ground_state": {"method": "r²SCAN+U", "program": "dft", "energy_above_hull_meV_per_atom": 10}, "notes_on_the_results": {"notes": ["By their coarse meshes of k-points, the list's energies can be several meV off.", "Spins are parallel out to 2.90 Å, and opposed in all of the Cu2–Cu4 pairs at 2.95 Å and in none of the Cu1–Cu4 pairs at 3.09 Å. The pairs that O bridges at over 140° are Cu–O–Cu at 3.67 Å (144°), all opposed.", "This is the lowest state found from 52 collinear starts. The list's distances and energies, per Cu, are from rougher runs with fewer k-points, on the structure relaxed from parallel spins. With the two compared states relaxed and with the full k-points, this state lies 13.3 meV per Cu below parallel spins. The list leaves out further states, from −11.1 up.", "The electrons with a U may settle in several states, and this is the lowest that a search found in this cell."]}}